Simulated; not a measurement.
{"formula": "ZnBeSe2", "space_group": "I-42d", "property": "point defect", "of": {"defect": "Be on Zn's site"}, "method": {"name": "HSE06 supercell at one k-point, with the atoms held where r²SCAN left them after a search in PBEsol, and corrected for its size", "program": "VASP 6.6.1, with our DFT code for the band gap and the permittivities, and pydefect 0.10.1 for the correction", "known_error": "This sort of defect wasn't checked systematically, but donors' levels deeper than 0.1 eV were 0.3 eV from measured ones on average, and anion vacancies' 0.5 eV."}, "notes": ["Charges from +2 to −2 were calculated, in a supercell of 48 atoms whose images lie 10.1 Å apart. There, at one mean-value k-point, away from Γ, VASP relaxed 17 defect structures with PBEsol, and then, with r²SCAN, the best at each charge that the defect held. A relaxation stops, often at its first step in the second functional, once it is predicted to gain under 4 meV more in the first or 8 meV in the second, and that gain is counted. One that runs out of steps may have up to 50 meV left. The size correction (after Kumagai and Oba) uses a static permittivity of 8.6 to 8.7 by axis.", "An electron that might trap itself beside it wasn't sought. Only the nearest neighbours are listed, so longer bonds may be left out.", "The remaining notes are on the crystal's structure and ground state.", "The gap in r²SCAN is typically 20 to 30% too narrow, by our tests."], "caution": "Some of these results are doubtful; see the notes after them.", "structure": {"cell": {"a": 5.434, "c": 10.711}, "sites": [["Zn", "4a", 0, 0, 0], ["Be", "4b", 0, 0, 0.5], ["Se", "8d", 0.2815, 0.25, 0.125]], "relaxed_in": "r²SCAN", "starting_structure": "a calculated one, made by putting other elements into a structure from the Materials Project or the Crystallography Open Database and relaxing it with the learned potential PET-OMat"}, "values": {"host_band_gap_eV": 3.61, "stable_charges": [0], "transition_levels": []}, "ground_state": {"method": "r²SCAN", "program": "our DFT code", "energy_above_hull_meV_per_atom": 10, "magnetic_order": "none"}, "notes_on_the_results": {"notes": ["VASP then ran HSE06 on two of the defect's structures and on the perfect cell, with the atoms held. Those are the states that were stable in r²SCAN or might become so, and the hybrid hasn't tested any other charge. The valence-band top is the perfect cell's highest level, moved by r²SCAN's step from its k-point to the true top, and the gap of 3.6 eV is HSE06's by our DFT code.", "The defect is neutral at every Fermi level, with no level found in the gap. No positive state was found to be stable in the gap. No negative state was found to be stable in the gap (though the crossing (0/−2) lies only 0.25 eV inside the conduction band).", "Counting from the valence-band top, the study from r²SCAN's energies, in the same gap, has no level in the gap.", "At a charge of 0, it has 4 Se at 2.28 Å, where Zn had 4 Se at 2.45 Å.", "HSE06 often makes so wide a gap too narrow, by a few tenths of an eV or, in the widest, by over 2 eV, so levels may lie further from one edge or both than is given, and one just inside the true gap may be missed."]}, "run_times": {"this_property": ["Our DFT code, r²SCAN single point (8 atoms, 75 k-points): 7 s on 4 vCPUs (AMD EPYC).", "Our DFT code, HSE06 single point with band energies (8 atoms, 32 k-points, bands at 1 k-point): 26 s on 16 vCPUs (AMD EPYC).", "Our DFT code, r²SCAN single point with band energies (8 atoms, 147 k-points, bands at 4 k-points): 8 s on 4 vCPUs (AMD EPYC).", "Our DFT code, r²SCAN DFPT Γ-point phonons, permittivity and Born charges with their ground state (8 atoms, 75 k-points, further k-points of its own for the field's response): 17 s on 16 vCPUs (AMD EPYC).", "pydefect, finite-size charge corrections, 15 runs: 2 to 3 s each on 4 vCPUs (AMD EPYC), summing to 32 s.", "Its runs, timed or not, include those on the perfect crystal, and the semilocal search for the defect's structures."]}}